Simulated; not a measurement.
{"formula": "Sr4ZrTi3O12", "space_group": "Pmmm", "property": "band gap", "method": {"name": "HSE06, without phonons or spin–orbit coupling, but for the values that name the coupling", "program": "dft", "known_error": "In our tests on 25 oxides of early transition metals to which it gave 2 to 4 eV, HSE06 missed the measured gap, mostly an edge of absorption, by 0.4 eV on average, and was usually too wide."}, "notes": ["Whether the gap is direct is left open, since the calculated cell is nearly 4 copies of a smaller one, whose bands it folds together."], "structure": {"cell": {"a": 3.988, "b": 5.601, "c": 11.208}, "sites": [["Sr", "1a", 0, 0, 0], ["Sr", "1c", 0, 0, 0.5], ["Sr", "2r", 0, 0.5, 0.2606], ["Zr", "1f", 0.5, 0.5, 0], ["Ti", "1h", 0.5, 0.5, 0.5], ["Ti", "2s", 0.5, 0, 0.2549], ["O", "1e", 0, 0.5, 0], ["O", "1g", 0, 0.5, 0.5], ["O", "2q", 0, 0, 0.2584], ["O", "4v", 0.5, 0.2395, 0.1314], ["O", "4v", 0.5, 0.2527, 0.3773]], "relaxed_in": "r²SCAN", "starting_structure": "a calculated one from the Materials Project"}, "values": {"band_gap_eV": 3.55, "gap_type": null, "least_direct_gap_eV": null, "band_gap_with_spin_orbit_eV": 3.54}, "ground_state": {"method": "r²SCAN", "program": "dft", "energy_above_hull_meV_per_atom": 26, "band_gap_eV": 2.47, "magnetic_order": "none"}, "notes_on_the_results": {"notes": ["The gap with spin–orbit coupling is HSE06's, less the 0.01 eV that the coupling takes from the gap in r²SCAN on this structure."]}, "run_times": {"this_property": ["HSE06 single point with band energies (20 atoms, 32 k-points, bands at 5 k-points): 23 s on 16 vCPUs (AMD EPYC).", "r²SCAN+SOC single point with band energies (20 atoms, 32 k-points, with a search for the band edges over many further k-points): 25 s on 16 vCPUs (AMD EPYC).", "Together these used 13 vCPU-minutes.", "Of these, the runs added for a study of the band edges with spin–orbit coupling (methods run: r²SCAN+SOC) used 6.7 vCPU-minutes.", "A calculation may also rest on runs that weren't added for it."]}}